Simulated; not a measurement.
{"formula": "Ba3SnO5", "space_group": "I4/mcm", "property": "spin–orbit splittings at the band edges", "method": {"name": "r²SCAN with spin–orbit coupling", "program": "dft", "known_error": "In our tests on 11 semiconductors with no atom heavier than tellurium, r²SCAN's split-off energies were typically 5% under the measured ones (in Carrier and Wei, arXiv:cond-mat/0403409), while its gaps are usually too narrow, and its spin splittings have had only one test against measurement (Sakano et al., arXiv:1205.3005)."}, "notes": ["The bands, and so the gap, were made self-consistent with spin–orbit coupling, with no atom moved.", "The crystal has an inversion, which with time reversal keeps every level twofold, so no band's spins are split.", "The remaining notes are on the crystal's structure and ground state.", "The gap of an oxide of Zn, Cd, In or tetravalent Sn in r²SCAN is often half the real one."], "values": {"r²SCAN_gap_without_the_coupling_eV": 1.95, "r²SCAN_gap_with_the_coupling_eV": 1.94, "valence_top_at": "Γ", "conduction_bottom_at": "Γ", "valence_spin_splitting_meV": 0, "valence_spin_splitting_coefficient_α_eV_Å": 0, "conduction_spin_splitting_meV": 0, "conduction_spin_splitting_coefficient_α_eV_Å": 0}, "structure": {"cell": {"a": 7.317, "c": 12.409}, "sites": [["Ba", "4a", 0, 0, 0.25], ["Ba", "8h", 0.1812, 0.6812, 0], ["Sn", "4b", 0, 0.5, 0.25], ["O", "4c", 0, 0, 0], ["O", "16l", 0.1474, 0.6474, 0.3481]], "relaxed_in": "r²SCAN", "starting_structure": "a calculated one from the Alexandria database"}, "ground_state": {"method": "r²SCAN", "program": "dft", "energy_above_hull_meV_per_atom": 111, "magnetic_order": "none"}, "notes_on_the_results": {"notes": ["Without the coupling, neither edge is a threefold level that lies clear of the other bands, so no split-off energy is given."]}, "run_times": {"this_property": ["r²SCAN+SOC single point with band energies (18 atoms, 32 k-points, with a search for the band edges over many further k-points): 20 s on 16 vCPUs (AMD EPYC)."]}}